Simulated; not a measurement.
{"formula": "Ca2Pt3Si", "space_group": "P6_3/mmc", "property": "electric field gradients and quadrupole couplings", "method": {"name": "r²SCAN", "program": "dft", "known_error": "These runs use's own PAW data, which differ from the ground state's."}, "notes": ["The gradients are for atoms at rest. Vzz is the tensor's principal value of largest size. A coupling is the size of eQVzz/h, for the isotope's tabulated quadrupole moment Q (Stone, IAEA, INDC(NDS)-0833, 2021).", "Spin–orbit coupling is left out, which can move the gradients at and beside Pt. In our tests it moved some heavy elements' by next to nothing, and Bi's in Bi₂Se₃ by over half.", "We haven't compared a gradient at Pt with measurement, so the known error doesn't cover it."], "caution": "Some of these results are doubtful; see the notes after them.", "values": {"sites": {"Ca": {"Vzz_1e21_V_per_m2": 0.15, "asymmetry": 0.0, "isotope": "43Ca", "quadrupole_coupling_size_MHz": 0.148, "highest_NQR_line_MHz": 0.032}, "Pt": {"Vzz_1e21_V_per_m2": -20.3, "asymmetry": 0.55, "Vzz_axis": "at right angles to c"}, "Si": {"Vzz_1e21_V_per_m2": null}}}, "structure": {"cell": {"a": 5.534, "c": 8.095}, "sites": [["Ca", "4f", "1/3", "2/3", 0.0637], ["Pt", "6h", 0.8327, 0.6654, 0.25], ["Si", "2a", 0, 0, 0]], "relaxed_in": "r²SCAN", "starting_structure": "a calculated one from the Alexandria database"}, "ground_state": {"method": "r²SCAN", "program": "dft", "energy_above_hull_meV_per_atom": 40, "magnetic_order": "none"}, "notes_on_the_results": {"notes": ["In 10²¹ V/m², Vzz comes out as −0.26 (asymmetry 0.00) at Si. That isn't given as a value, since it changes much with the k-points.", "By Löwdin's projections in the DFT code, Pt's d orbitals hold 9.01 electrons, and dxy + dx²−y² − (dxz + dyz)/2 − dz² is +0.12, with z along the axis of Vzz. These counts move charge from anions to cations, so they compare only between sites with like neighbours, and to about 0.03 electron. A positive imbalance makes Vzz more positive, but uneven p orbitals, which aren't counted, often outweigh it.", "The gradient at Pt is what is left of large parts that cancel.", "At Ca, a coarser mesh of k-points may change the gradient by up to a quarter, or by 0.04 × 10²¹ V/m² where it is small.", "The remaining notes are on the crystal's structure and ground state.", "Another structure of this formula, one from OQMD in space group R-3m, lies 35 meV per atom below the crystal."]}, "run_times": {"this_property": ["r²SCAN single point with electric field gradients (12 atoms, 1,152 k-points): 47 s on 4 vCPUs (Intel Xeon).", "r²SCAN single point with electric field gradients on a coarser k-mesh as a check (12 atoms, 486 k-points): 47 s on 4 vCPUs (Intel Xeon).", "r²SCAN single point (12 atoms, 486 k-points): 46 s on 4 vCPUs (Intel Xeon).", "Together these used 9.3 vCPU-minutes."]}}